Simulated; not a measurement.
{"material": "amorphous SiO₂/largely crystalline HfO₂ with an oxide layer of Bi, at 10.9×10¹⁴ cations/cm²", "family": "thinner and thicker dipole layers between amorphous silica and largely crystalline hafnia", "design": {"dopant": "Bi", "codopant": null, "share": 50, "cations": 12}, "added_cations_1e14_per_cm2": {"Bi": 10.88}, "method": "Learned potentials made this structure. NEP89 quenched the two films, and PET-MAD relaxed them, and then, with every mass set to 25 u, melted the middle of the stack at 5000 K, held it at 3200 K for 4.5 ps, cooled it to 1400 K in 9 ps and then to 100 K, and relaxed it. r²SCAN at 500 eV (PAW, Γ point, dipole correction) then relaxed it for up to 12 steps, towards 0.12 eV/Å. Atoms tagged 0 stayed where the potentials put them, and those tagged 2 moved as one body. The undoped stacks' and crystalline oxides' values were calculated beforehand in the DFT code, with the same PAW files. A threshold shift is the vacuum step of a blank, which is the same stack with a layer of HfO₂, less this stack's. The blank's layer has as many cations as this one. What HSE06 adds to the blank is taken from a blank with eight. No cell was tested for whether bonds still join the silica to the hafnia.", "check_against_measurements": "At this dose the method failed its check. With La, Al and Y, mean shifts from the blank were 0.37 V off, where predicting no shift gives 0.29, though the three came out in the measured order. From the stack with no layer, which wasn't the check's zero, they were 0.20 V off. The measured values were interpolated or scaled from other doses, and the other elements and quantities are unchecked at this one. No measured shift was compared for Bi.", "limits": "There is no silicon channel, gate metal or fixed charge, and the layer was put at the interface by hand. The potentials have no explicit long-range electrostatics. PET-MAD's energies favour large dipoles more than r²SCAN's do, so it probably exaggerates differences between layers. The slab's free faces can set its gap. The melt's height is fixed by an assumed volume for each oxide, which the added thickness mostly repeats.", "note": "This is one small glass. Its step scatters from glass to glass by 0.6 to 1.2 V, depending on the layer, so only the mean of many is a prediction. A state's shares are as the DFT code divides it among the atoms, and another division would give other shares.", "zero_of_the_shifts": "The blank only adds HfO₂ to HfO₂, which should shift nothing, yet its vacuum step lies 0.41 ± 0.05 V from that of the stack with no layer, for an unknown cause. So the zero of these shifts is unsure by about that much, and those from the blank were mostly more negative than the measured ones.", "threshold_shift_of_all_cells_V": {"mean": -0.987, "standard_error": 0.062, "cells": 127, "mean_from_the_stack_with_no_layer": -0.577}, "r2SCAN": {"vacuum_step_hafnia_less_silica_eV": -1.067, "slab_gap_eV": 3.616, "highest_filled_state_shares": {"Si": 0.0, "O": 0.78, "Hf": 0.05, "Bi": 0.17}, "lowest_empty_state_shares": {"Si": 0.02, "O": 0.47, "Hf": 0.07, "Bi": 0.43}, "threshold_shift_V": -1.079, "largest_force_left_eV_per_angstrom": 0.085, "dopants": {"Bi": {"effective_coordination_number": 3.77, "oxygen_bond_angstrom": 2.191, "share_of_its_oxygens_on_Si": 0.41, "share_of_its_oxygens_on_Hf": 0.66}}, "Si_O_Si_bridges": 38, "oxygens_on_one_Si": 20, "O_O_bonds": 0}, "structure_from_the_learned_potentials": {"cell_angstrom": [10.5, 10.5, 31.0], "elements": "Si O O Si O O Si O O O O O O O O O O O Si Si O Si O O O O Si Si O O Si O O Si Si O Si O Si Si O O O O Si Si O O O O O O O Si Si O O O Si Si Si O O Si O O O Si O O O Si O Hf Hf O Hf O O O Hf O O Hf O O O O O O Hf Hf Hf O O O O Hf O Hf Hf O O Hf Hf O O Hf O Hf Hf O Hf O Hf O Hf O O O O O Hf O O Hf O O O Hf O O O O O O O O O O O Hf O Hf O O O O Bi O O O O O O Bi Bi O Bi Bi Bi O Bi O Bi Bi O O O O O Bi Bi Bi", "tags": "110110010111001001101111011001000100010100000111100100100011011010001010111222122112212221121211222211121221122221121111221122121121211221221112111111111111111111111111111111", "positions_angstrom": [[1.222, 2.128, 18.51], [3.718, 6.727, 9.67], [6.627, 9.704, 5.324], [9.294, 0.292, 10.473], [2.865, 7.731, 14.831], [6.718, 4.893, 7.518], [4.509, 2.993, 8.231], [5.871, 2.946, 9.129], [7.6, 8.615, 7.616], [1.372, 6.253, 16.164], [4.149, 4.432, 17.124], [8.073, 10.101, 9.668], [5.556, 5.339, 5.181], [1.045, 4.351, 5.842], [3.863, 9.53, 9.692], [8.348, 3.036, 8.182], [1.243, 9.675, 5.455], [7.601, 4.688, 10.088], [9.454, 6.271, 13.463], [0.204, 8.68, 6.232], [3.316, 8.119, 11.861], [6.546, 0.512, 15.182], [1.028, 3.552, 12.985], [1.59, 7.907, 9.848], [4.457, 6.346, 7.301], [9.836, 1.544, 9.628], [3.138, 8.141, 10.271], [7.862, 9.688, 6.401], [9.864, 2.401, 6.145], [10.14, 4.034, 10.288], [4.021, 10.445, 8.341], [7.293, 3.114, 5.733], [2.915, 6.08, 5.208], [0.396, 2.753, 9.676], [3.371, 5.82, 8.363], [4.822, 3.277, 6.652], [7.117, 3.914, 8.762], [8.818, 0.613, 11.977], [1.555, 5.878, 6.097], [8.834, 4.374, 11.164], [3.652, 4.265, 8.781], [3.831, 10.454, 5.221], [1.917, 5.953, 7.679], [3.85, 1.557, 8.43], [6.113, 4.17, 6.18], [1.824, 2.276, 12.304], [6.776, 7.873, 10.197], [9.315, 5.036, 14.507], [6.799, 1.719, 16.271], [1.891, 1.73, 6.074], [5.171, 9.845, 7.359], [1.364, 0.885, 12.969], [8.015, 0.734, 6.89], [0.844, 2.901, 6.578], [1.24, 7.448, 15.006], [9.223, 9.119, 5.723], [2.683, 10.059, 7.505], [0.941, 3.118, 8.192], [0.2, 8.545, 9.399], [7.873, 8.527, 9.233], [2.395, 0.167, 6.019], [8.326, 7.433, 13.561], [8.048, 10.359, 15.212], [8.362, 2.306, 6.711], [1.602, 2.348, 10.676], [4.749, 7.971, 5.302], [0.517, 7.113, 5.84], [4.431, 6.442, 5.686], [9.299, 7.721, 9.493], [0.293, 8.938, 7.839], [0.053, 9.762, 10.465], [5.069, 9.499, 5.76], [8.336, 2.004, 18.534], [6.158, 2.192, 21.633], [6.254, 9.221, 21.676], [3.716, 9.14, 23.999], [4.833, 7.392, 24.288], [6.198, 0.389, 25.761], [9.118, 9.97, 17.751], [3.714, 5.646, 24.0], [4.831, 0.391, 24.286], [7.369, 0.535, 21.635], [2.307, 0.502, 21.666], [7.497, 9.134, 25.389], [3.716, 2.143, 23.998], [0.29, 2.029, 19.877], [8.966, 5.638, 24.0], [6.242, 2.135, 23.802], [8.641, 0.385, 25.811], [10.356, 7.336, 22.086], [8.148, 4.013, 18.879], [2.248, 9.139, 25.393], [1.27, 5.473, 21.743], [3.392, 3.893, 25.812], [0.412, 1.472, 17.283], [5.132, 3.882, 22.193], [8.641, 3.883, 25.81], [4.831, 3.894, 24.286], [8.646, 7.387, 25.817], [7.493, 2.134, 25.387], [3.759, 0.338, 20.276], [2.636, 6.263, 18.492], [8.068, 5.903, 19.721], [2.245, 2.141, 25.388], [3.799, 7.503, 19.783], [0.949, 3.892, 25.762], [8.968, 9.134, 23.999], [9.39, 7.29, 20.211], [2.557, 9.176, 19.901], [10.085, 7.386, 24.291], [10.081, 3.886, 24.287], [0.996, 9.13, 23.809], [7.496, 5.636, 25.389], [10.142, 7.341, 18.232], [1.307, 9.091, 21.6], [3.397, 7.394, 25.819], [1.079, 2.221, 21.74], [4.857, 5.769, 20.003], [5.771, 8.635, 13.173], [5.178, 7.512, 22.096], [6.244, 9.133, 23.805], [6.204, 7.387, 25.762], [8.828, 1.196, 16.791], [5.552, 6.491, 15.763], [6.199, 3.89, 25.76], [2.245, 5.642, 25.392], [10.49, 9.115, 20.116], [0.992, 2.135, 23.804], [2.328, 3.809, 21.238], [0.666, 5.547, 18.072], [6.244, 5.637, 23.804], [10.32, 0.427, 22.118], [0.994, 5.635, 23.806], [7.437, 3.428, 20.761], [2.395, 7.175, 21.379], [3.392, 0.393, 25.811], [8.965, 2.134, 23.996], [5.005, 1.949, 20.006], [0.954, 7.386, 25.767], [0.95, 0.391, 25.762], [9.645, 1.882, 14.913], [3.563, 6.25, 16.449], [10.428, 3.868, 22.23], [10.082, 0.386, 24.287], [0.481, 6.89, 13.677], [4.388, 7.809, 17.694], [3.556, 4.942, 14.77], [7.869, 8.497, 20.775], [9.922, 0.046, 13.698], [5.499, 9.823, 15.698], [5.975, 1.162, 13.817], [8.262, 3.273, 12.18], [0.47, 8.738, 15.579], [5.666, 4.24, 12.845], [4.912, 0.354, 22.12], [6.66, 7.05, 12.191], [5.855, 4.123, 15.857], [5.092, 9.235, 19.987], [3.826, 3.888, 19.28], [3.613, 4.756, 12.734], [8.997, 0.397, 20.238], [2.627, 1.394, 18.901], [6.323, 2.385, 12.092], [9.652, 4.388, 17.574], [0.577, 9.222, 17.747], [6.278, 8.167, 16.834], [6.675, 4.352, 17.736], [3.409, 2.625, 12.545], [1.662, 3.686, 18.268], [9.217, 5.749, 11.927], [0.25, 5.615, 20.056], [6.417, 5.58, 21.504], [3.897, 9.321, 13.516], [0.339, 3.658, 14.991]]}, "structure_after_r2SCAN": {"cell_angstrom": [10.5, 10.5, 31.0], "elements": "Si O O Si O O Si O O O O O O O O O O O Si Si O Si O O O O Si Si O O Si O O Si Si O Si O Si Si O O O O Si Si O O O O O O O Si Si O O O Si Si Si O O Si O O O Si O O O Si O Hf Hf O Hf O O O Hf O O Hf O O O O O O Hf Hf Hf O O O O Hf O Hf Hf O O Hf Hf O O Hf O Hf Hf O Hf O Hf O Hf O O O O O Hf O O Hf O O O Hf O O O O O O O O O O O Hf O Hf O O O O Bi O O O O O O Bi Bi O Bi Bi Bi O Bi O Bi Bi O O O O O Bi Bi Bi", "tags": "110110010111001001101111011001000100010100000111100100100011011010001010111222122112212221121211222211121221122221121111221122121121211221221112111111111111111111111111111111", "positions_angstrom": [[1.496, 2.343, 18.228], [3.693, 6.73, 9.666], [6.627, 9.704, 5.324], [9.26, 0.342, 10.445], [3.026, 7.989, 14.628], [6.718, 4.893, 7.518], [4.509, 2.993, 8.231], [5.869, 2.954, 9.129], [7.6, 8.615, 7.616], [1.602, 6.508, 15.987], [4.552, 4.591, 16.755], [8.055, 10.128, 9.646], [5.556, 5.339, 5.181], [1.045, 4.351, 5.842], [3.877, 9.549, 9.691], [8.348, 3.036, 8.182], [1.243, 9.675, 5.455], [7.622, 4.7, 10.073], [9.565, 6.459, 13.357], [0.204, 8.68, 6.232], [3.452, 8.151, 11.845], [6.579, 0.784, 15.118], [1.101, 3.636, 12.855], [1.596, 7.978, 9.901], [4.457, 6.346, 7.301], [9.787, 1.61, 9.624], [3.164, 8.16, 10.273], [7.862, 9.688, 6.401], [9.864, 2.401, 6.145], [10.186, 4.113, 10.251], [4.021, 10.445, 8.341], [7.293, 3.114, 5.733], [2.915, 6.08, 5.208], [0.382, 2.786, 9.668], [3.371, 5.82, 8.363], [4.822, 3.277, 6.652], [7.117, 3.914, 8.762], [8.777, 0.698, 11.938], [1.555, 5.878, 6.097], [8.891, 4.487, 11.135], [3.652, 4.265, 8.781], [3.831, 10.454, 5.221], [1.917, 5.953, 7.679], [3.85, 1.557, 8.43], [6.113, 4.17, 6.18], [1.868, 2.32, 12.236], [6.775, 7.891, 10.206], [9.447, 5.239, 14.42], [6.876, 2.026, 16.172], [1.891, 1.73, 6.074], [5.171, 9.845, 7.359], [1.398, 0.949, 12.94], [8.015, 0.734, 6.89], [0.844, 2.901, 6.578], [1.415, 7.67, 14.822], [9.223, 9.119, 5.723], [2.683, 10.059, 7.505], [0.941, 3.118, 8.192], [0.203, 8.587, 9.412], [7.866, 8.545, 9.238], [2.395, 0.167, 6.019], [8.437, 7.625, 13.476], [8.052, 10.576, 15.179], [8.362, 2.306, 6.711], [1.601, 2.331, 10.62], [4.749, 7.971, 5.302], [0.517, 7.113, 5.84], [4.431, 6.442, 5.686], [9.303, 7.766, 9.513], [0.293, 8.938, 7.839], [0.033, 9.831, 10.448], [5.069, 9.499, 5.76], [8.554, 2.292, 18.325], [6.392, 2.456, 21.354], [6.546, 9.504, 21.406], [4.004, 9.413, 23.738], [5.121, 7.664, 24.027], [6.486, 0.661, 25.499], [9.395, 10.176, 17.555], [4.002, 5.918, 23.738], [5.119, 0.663, 24.024], [7.646, 0.832, 21.387], [2.587, 0.737, 21.349], [7.785, 9.407, 25.128], [4.004, 2.415, 23.736], [0.598, 2.322, 19.614], [9.254, 5.91, 23.739], [6.53, 2.407, 23.541], [8.929, 0.657, 25.549], [10.67, 7.603, 21.829], [8.466, 4.309, 18.627], [2.536, 9.411, 25.131], [1.583, 5.71, 21.499], [3.68, 4.165, 25.551], [0.611, 1.702, 17.033], [5.409, 4.154, 21.936], [8.929, 4.156, 25.548], [5.119, 4.166, 24.024], [8.934, 7.659, 25.555], [7.781, 2.406, 25.125], [4.043, 0.568, 19.954], [3.003, 6.314, 18.297], [8.38, 6.183, 19.48], [2.533, 2.413, 25.126], [4.195, 7.733, 19.543], [1.237, 4.164, 25.5], [9.256, 9.407, 23.738], [9.703, 7.563, 19.963], [2.895, 9.35, 19.625], [10.373, 7.659, 24.03], [10.369, 4.158, 24.025], [1.284, 9.402, 23.547], [7.784, 5.908, 25.128], [10.505, 7.594, 18.023], [1.666, 9.285, 21.345], [3.685, 7.666, 25.557], [1.385, 2.482, 21.478], [5.246, 5.993, 19.716], [5.914, 9.0, 13.047], [5.461, 7.796, 21.776], [6.532, 9.405, 23.543], [6.492, 7.659, 25.501], [9.009, 1.392, 16.653], [5.675, 6.791, 15.255], [6.487, 4.162, 25.499], [2.533, 5.914, 25.13], [10.836, 9.383, 19.886], [1.28, 2.407, 23.543], [2.627, 4.061, 20.969], [1.006, 5.776, 17.877], [6.532, 5.909, 23.542], [10.584, 0.752, 21.877], [1.282, 5.907, 23.545], [7.659, 3.729, 20.485], [2.719, 7.403, 21.136], [3.68, 0.665, 25.549], [9.253, 2.406, 23.735], [5.25, 2.189, 19.731], [1.242, 7.658, 25.506], [1.238, 0.663, 25.5], [9.704, 2.086, 14.773], [3.832, 6.378, 16.087], [10.728, 4.126, 21.968], [10.37, 0.658, 24.025], [0.592, 7.093, 13.533], [4.692, 7.911, 17.453], [3.478, 5.157, 14.48], [8.217, 8.818, 20.543], [9.954, 0.174, 13.629], [5.513, 10.128, 15.621], [6.042, 1.46, 13.764], [8.358, 3.406, 12.198], [0.655, 8.972, 15.383], [5.696, 4.337, 12.664], [5.181, 0.6, 21.842], [6.652, 7.241, 12.267], [6.296, 4.201, 15.587], [5.438, 9.501, 19.678], [4.122, 4.209, 18.933], [3.636, 4.789, 12.482], [9.298, 0.623, 20.056], [2.853, 1.508, 18.557], [6.443, 2.5, 11.976], [9.996, 4.612, 17.361], [0.881, 9.499, 17.531], [6.479, 8.36, 16.422], [7.106, 4.746, 17.376], [3.459, 2.637, 12.437], [1.979, 3.876, 17.926], [9.28, 5.888, 11.846], [0.534, 5.858, 19.833], [6.749, 5.801, 21.248], [3.974, 9.565, 13.362], [0.467, 3.829, 14.88]]}, "run_times": ["melt and quench of 2 cells with the learned potential PET-MAD, 64 runs (174 atoms): 2,103 to 5,799 s each on 4 vCPUs (AMD EPYC, Intel Xeon).", "r²SCAN relaxation, 127 runs (174 atoms): 125 to 728 s each on 16 vCPUs (AMD EPYC, Intel Xeon).", "HSE06 single point, 4 runs (174 atoms): 515 to 901 s each on 16 vCPUs (AMD EPYC)."]}